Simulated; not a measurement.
{"formula": "Na3Sr(O2)4", "space_group": "Fmmm", "property": "Bader charges", "method": {"name": "r²SCAN, with Bader's analysis of the density", "program": "our DFT code", "known_error": "In our tests on over 100 crystals, our DFT code's and VASP's mean charges of an element differed by 0.01 e in the median, and by about 0.3 e at most, in perchlorates, where our DFT code's match a calculation with all the electrons."}, "notes": ["A Bader charge is not an oxidation state: in a salt it's usually smaller, and in an alloy it also counts how the atoms share the space.", "Our own script averages the atoms' charges, and gives any maximum of the density on a bond between two like atoms of a non-metal or metalloid to those atoms.", "Electrons between the atoms, as in an electride, count as an atom's unless the density has a maximum there.", "The remaining notes are on the crystal's structure and ground state.", "r²SCAN can give a metal moments that are too large, or that the real one lacks, and can choose the wrong order."], "caution": "The crystal's structure or ground state is in some doubt; see the notes after the results.", "structure": {"cell": {"a": 7.977, "b": 8.421, "c": 9.552}, "sites": [["Na", "4a", 0, 0, 0], ["Na", "8f", 0.25, 0.25, 0.25], ["Sr", "4b", 0, 0, 0.5], ["O", "16m", 0, 0.081, 0.2454], ["O", "16o", 0.2401, 0.1687, 0]], "relaxed_in": "r²SCAN", "starting_structure": "a calculated one from the Alexandria database"}, "values": {"mean_charges_e": {"Na": 0.9, "Sr": 1.63, "O": -0.54}, "mean_basin_volumes_Å3": {"Na": 8.2, "Sr": 16.6, "O": 14.9}}, "ground_state": {"method": "r²SCAN", "program": "our DFT code", "energy_above_hull_meV_per_atom": 46, "magnetic_order": "ferromagnetic"}, "notes_on_the_results": {"notes": ["The remaining notes are on the crystal's structure and ground state.", "The crystal's O₂ or O₃ groups have unpaired electrons, which r²SCAN spreads into a band. The superoxides of K, Rb and Cs are really insulators (Kováčik et al., 2012, arXiv:1206.1423), and this crystal may well be one too."]}, "run_times": {"this_property": ["Our DFT code, r²SCAN single point with Bader charges (12 atoms, 600 k-points, spin-polarised): 36 s on 16 vCPUs (Intel Xeon)."]}}